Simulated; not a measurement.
{"material": "amorphous Hf₂Y₂O₇ on AlGaAs₂", "family": "amorphous insulators on silicon, germanium and other cubic channels", "design": {"channel": "AlGaAs2", "host": "Hf", "guest": "Y", "share": 0.5, "nitrogen": 0}, "what": "one periodic stack of amorphous Hf₂Y₂O₇ and AlGaAs₂(001), with two interfaces", "formula": "Al24Ga24Hf22Y22As40O89", "method": "A stack is periodic, with two abrupt interfaces on AlGaAs₂(001), and has no native oxide, interlayer, hydrogen or fixed charge. Both of the channel's faces end in Al and Ga. The insulator has just enough extra anions to take the electrons of the faces' cut bonds. The channel is an unstrained, ordered cell of eight atoms, and not a random alloy. The insulator was melted and quenched between the faces by the learned potential PET-MAD, with every mass set to 25 u, under restraints that keep the channel whole, its back bonds free of anions, the anions apart and the film unpolarised. Then r²SCAN relaxed it for up to about eight steps at one k-point, with the channel's inner planes held, and lined up the two sides by the potentials at their atoms. The insulator's edges are medians over 6 cells of the glass alone, which PET-MAD quenched and r²SCAN relaxed. They are from PBE0 with 1/ε∞ of exact exchange, in one snapshot of PET-MAD's zero-point and 300 K vibrations. The channel's edges are HSE06's at r²SCAN's lattice, with the valence edge raised as spin–orbit coupling raises r²SCAN's. The code is our DFT code, but for the channel's lattice and spin–orbit shift and the glass's ε∞, which are VASP's.", "check_against_measurements": {"summary": "This method failed its check, against internal photoemission from one group on 12 channels and photoemission from seven groups on silicon. Between channels, a change in the insulator's conduction edge over the channel's valence edge was 0.68 eV off (root mean square), where 0.5 was allowed and predicting no change gives 0.70. A change of insulator was 0.69 eV off for electrons, against 0.64, and 0.87 for holes, against 0.92. Without silica, both were about twice as far off as predicting no change. Against internal photoemission, the conduction edges of insulators other than silica lay 0.5 eV too low on silicon, on average, and 0.5 eV too high on germanium. Barriers for holes were 0.7 eV too high on average, and Al₂O₃'s and HfO₂'s on silicon 0.9 to 2.3 eV too high. Nine of the alloy channels weren't compared, SiGe among them. The channel's gap, which the barrier for electrons subtracts, is unchecked, as are the density, the permittivity and the bonds.", "properties": {}}, "caveats": ["The potential feels no long-range field, and it sets where the ions near the interface end up, and so the interface's dipole. Melting eight pairs again in r²SCAN moved their mean barriers by up to 0.7 eV, and the standard errors leave that out.", "A stack has a gap if r²SCAN gives it over 0.3 eV at its one k-point. The others are averaged in, and the mean is unsound if they are the majority.", "By our own rule, a cell is partly crystallised if its cations' strongest Bragg peak is over half a perfect crystal's. Glassy ones have 0.15 to 0.4 of it, and some lie between.", "The hybrid's gaps of these glasses can miss those of real films by about 2 eV either way. Silica's is 9.9 eV against a measured 8.9 (Afanas'ev and Stesmans, 2000)."], "this_stack": {"electron_barrier_ev": 1.306, "hole_barrier_ev": 3.143, "r2scan_gap_at_one_k_point_ev": 1.82}, "mean_of_all_stacks": {"electron_barrier_ev": 1.375, "hole_barrier_ev": 3.074, "percent_with_a_gap": 100.0}, "partly_crystallised": false, "strongest_bragg_peak_of_the_cations": 0.291, "mean_atom_of_the_channel_faces": {"bonds_to_insulator_anions": 2.062, "bonds_to_insulator_cations": 0.0, "bonds_along_the_face": 0.0, "share_with_under_four_bonds": 0.0}, "largest_force_left_ev_angstrom": 0.065, "quench_ps": 13.8, "structure_from_learned_potential": {"lattice_angstrom": [[11.347, 0.0, 0.0], [0.0, 11.347, 0.0], [0.0, 0.0, 30.668]], "sites_fractional": [["Al", 0.0365, 0.9891, 0.4731], ["Ga", 0.2314, 0.2161, 0.4552], ["Al", 0.0118, 0.54, 0.4692], ["Ga", 0.2467, 0.7158, 0.4635], ["Al", 0.4998, 0.0232, 0.4668], ["Ga", 0.7184, 0.2268, 0.456], ["Al", 0.4853, 0.5069, 0.4786], ["Ga", 0.7714, 0.8307, 0.4745], ["As", 0.1213, 0.3827, 0.4203], ["As", 0.3744, 0.1169, 0.4106], ["As", 0.1325, 0.8648, 0.4183], ["As", 0.3837, 0.6126, 0.4181], ["As", 0.6131, 0.3883, 0.4224], ["As", 0.8737, 0.1187, 0.4162], ["As", 0.6212, 0.8893, 0.4204], ["As", 0.8698, 0.6508, 0.425], ["Al", 0.9953, 0.2507, 0.3715], ["Ga", 0.2455, 0.9917, 0.3685], ["Al", 0.9979, 0.7508, 0.3721], ["Ga", 0.2503, 0.4966, 0.3706], ["Al", 0.5016, 0.2565, 0.3707], ["Ga", 0.7503, 0.0037, 0.3694], ["Al", 0.5032, 0.7518, 0.3726], ["Ga", 0.7515, 0.508, 0.3756], ["As", 0.1246, 0.125, 0.3238], ["As", 0.3754, 0.375, 0.3238], ["As", 0.1246, 0.625, 0.3238], ["As", 0.3754, 0.875, 0.3238], ["As", 0.6246, 0.125, 0.3238], ["As", 0.8754, 0.375, 0.3238], ["As", 0.6246, 0.625, 0.3238], ["As", 0.8754, 0.875, 0.3238], ["Al", 0.0, 0.0, 0.2775], ["Ga", 0.25, 0.25, 0.2775], ["Al", 0.0, 0.5, 0.2775], ["Ga", 0.25, 0.75, 0.2775], ["Al", 0.5, 0.0, 0.2775], ["Ga", 0.75, 0.25, 0.2775], ["Al", 0.5, 0.5, 0.2775], ["Ga", 0.75, 0.75, 0.2775], ["As", 0.1246, 0.375, 0.2312], ["As", 0.3754, 0.125, 0.2312], ["As", 0.1246, 0.875, 0.2312], ["As", 0.3754, 0.625, 0.2312], ["As", 0.6246, 0.375, 0.2312], ["As", 0.8754, 0.125, 0.2312], ["As", 0.6246, 0.875, 0.2312], ["As", 0.8754, 0.625, 0.2312], ["Al", 0.0, 0.25, 0.185], ["Ga", 0.25, 0.0, 0.185], ["Al", 0.0, 0.75, 0.185], ["Ga", 0.25, 0.5, 0.185], ["Al", 0.5, 0.25, 0.185], ["Ga", 0.75, 0.0, 0.185], ["Al", 0.5, 0.75, 0.185], ["Ga", 0.75, 0.5, 0.185], ["As", 0.1246, 0.125, 0.1387], ["As", 0.3754, 0.375, 0.1387], ["As", 0.1246, 0.625, 0.1387], ["As", 0.3754, 0.875, 0.1387], ["As", 0.6246, 0.125, 0.1387], ["As", 0.8754, 0.375, 0.1387], ["As", 0.6246, 0.625, 0.1387], ["As", 0.8754, 0.875, 0.1387], ["Al", 0.0034, 0.9959, 0.0909], ["Ga", 0.2489, 0.2495, 0.089], ["Al", 0.0112, 0.4878, 0.0906], ["Ga", 0.2488, 0.7514, 0.0921], ["Al", 0.4984, 0.9996, 0.094], ["Ga", 0.7519, 0.2483, 0.0933], ["Al", 0.5023, 0.5001, 0.0917], ["Ga", 0.75, 0.7472, 0.0926], ["As", 0.1266, 0.3607, 0.0371], ["As", 0.3814, 0.1203, 0.0443], ["As", 0.1232, 0.8689, 0.041], ["As", 0.3788, 0.6305, 0.0479], ["As", 0.6322, 0.3742, 0.0445], ["As", 0.8673, 0.1149, 0.0477], ["As", 0.6113, 0.8662, 0.0494], ["As", 0.8812, 0.6157, 0.0481], ["Al", 0.9682, 0.2297, 0.9926], ["Ga", 0.2768, 0.9742, 0.999], ["Al", 0.0211, 0.708, 0.9984], ["Ga", 0.254, 0.5176, 0.9993], ["Al", 0.534, 0.2215, 0.0007], ["Ga", 0.7205, 0.0002, 0.0053], ["Al", 0.4834, 0.7625, 0.9958], ["Ga", 0.7937, 0.4648, 0.0], ["Y", 0.3568, 0.1502, 0.8238], ["O", 0.1083, 0.3283, 0.5417], ["O", 0.2686, 0.743, 0.8065], ["O", 0.9201, 0.037, 0.63], ["Y", 0.7178, 0.9271, 0.7336], ["Hf", 0.6098, 0.4057, 0.8384], ["Hf", 0.8329, 0.7169, 0.8236], ["O", 0.319, 0.7376, 0.5164], ["O", 0.8046, 0.3061, 0.7395], ["Y", 0.3385, 0.2535, 0.6381], ["O", 0.7054, 0.1043, 0.5833], ["O", 0.1316, 0.947, 0.518], ["O", 0.1992, 0.6188, 0.5963], ["O", 0.5034, 0.9052, 0.6193], ["O", 0.5726, 0.0291, 0.7066], ["O", 0.9385, 0.441, 0.501], ["O", 0.3919, 0.7291, 0.6657], ["Hf", 0.5717, 0.7751, 0.6532], ["Y", 0.5762, 0.0831, 0.6338], ["Hf", 0.406, 0.0448, 0.7327], ["O", 0.0012, 0.7144, 0.8529], ["O", 0.1992, 0.6289, 0.7153], ["O", 0.9964, 0.1567, 0.7456], ["O", 0.3951, 0.4067, 0.5085], ["O", 0.7526, 0.5391, 0.9477], ["O", 0.7368, 0.851, 0.6598], ["O", 0.4711, 0.8043, 0.8716], ["O", 0.0652, 0.8411, 0.7724], ["O", 0.9141, 0.3072, 0.633], ["Hf", 0.3783, 0.6549, 0.849], ["O", 0.5115, 0.5282, 0.8703], ["O", 0.483, 0.9737, 0.7921], ["O", 0.96, 0.8319, 0.5888], ["O", 0.2092, 0.2425, 0.8607], ["Y", 0.1121, 0.1039, 0.8948], ["O", 0.5054, 0.2798, 0.6868], ["O", 0.0177, 0.371, 0.7945], ["O", 0.9006, 0.9294, 0.4927], ["O", 0.1311, 0.6145, 0.9789], ["O", 0.4297, 0.97, 0.5145], ["Hf", 0.9222, 0.8614, 0.6513], ["O", 0.2425, 0.5382, 0.858], ["O", 0.7272, 0.5806, 0.8047], ["O", 0.9327, 0.6838, 0.6744], ["O", 0.252, 0.1098, 0.7612], ["Y", 0.297, 0.8941, 0.6503], ["O", 0.3044, 0.8995, 0.7248], ["O", 0.009, 0.951, 0.8686], ["O", 0.6299, 0.1153, 0.9763], ["O", 0.7932, 0.3701, 0.8242], ["Y", 0.2912, 0.5498, 0.6542], ["O", 0.4559, 0.0351, 0.8794], ["O", 0.5773, 0.6765, 0.6015], ["O", 0.1931, 0.3756, 0.6155], ["Hf", 0.7606, 0.7211, 0.9437], ["O", 0.0928, 0.8538, 0.6806], ["O", 0.478, 0.6435, 0.795], ["O", 0.2712, 0.3643, 0.7828], ["O", 0.6727, 0.3491, 0.8976], ["Y", 0.8722, 0.1963, 0.7987], ["O", 0.2092, 0.1296, 0.5935], ["O", 0.7573, 0.7543, 0.8819], ["Y", 0.2356, 0.4698, 0.552], ["O", 0.3878, 0.8647, 0.9698], ["Y", 0.1162, 0.3166, 0.7305], ["Hf", 0.3403, 0.911, 0.9038], ["Hf", 0.1569, 0.3951, 0.8364], ["Hf", 0.4768, 0.2477, 0.5269], ["O", 0.4549, 0.1811, 0.5859], ["O", 0.6064, 0.3541, 0.5469], ["O", 0.5016, 0.2705, 0.8469], ["Hf", 0.9069, 0.148, 0.6806], ["O", 0.7219, 0.1016, 0.7702], ["O", 0.8829, 0.3469, 0.9723], ["Y", 0.8601, 0.4953, 0.6609], ["Y", 0.3598, 0.7206, 0.7425], ["O", 0.2342, 0.766, 0.8899], ["O", 0.4686, 0.1996, 0.7624], ["O", 0.2714, 0.887, 0.5826], ["O", 0.5876, 0.7482, 0.7213], ["O", 0.9872, 0.1276, 0.9505], ["O", 0.9423, 0.7182, 0.9492], ["O", 0.7282, 0.848, 0.8019], ["Y", 0.8447, 0.9852, 0.56], ["Hf", 0.0733, 0.2441, 0.6025], ["O", 0.7196, 0.4617, 0.6118], ["O", 0.8017, 0.2506, 0.5063], ["Y", 0.138, 0.7654, 0.5551], ["Hf", 0.8637, 0.4643, 0.7671], ["Hf", 0.0451, 0.6996, 0.7247], ["O", 0.9175, 0.1818, 0.8698], ["O", 0.6898, 0.0331, 0.8729], ["Hf", 0.9795, 0.2711, 0.5016], ["O", 0.362, 0.074, 0.6686], ["O", 0.7492, 0.5304, 0.7177], ["Hf", 0.5706, 0.5054, 0.5799], ["O", 0.2806, 0.371, 0.6944], ["O", 0.5785, 0.151, 0.4846], ["Y", 0.5028, 0.7939, 0.5426], ["O", 0.4498, 0.5361, 0.718], ["O", 0.8983, 0.973, 0.7099], ["O", 0.951, 0.1728, 0.5577], ["O", 0.4149, 0.4581, 0.6052], ["Y", 0.8576, 0.0066, 0.9058], ["O", 0.7745, 0.9019, 0.96], ["O", 0.5839, 0.6926, 0.9617], ["O", 0.3519, 0.5215, 0.9525], ["Y", 0.7729, 0.2803, 0.5773], ["Hf", 0.6442, 0.2201, 0.7293], ["Y", 0.1085, 0.9963, 0.733], ["O", 0.239, 0.0206, 0.9419], ["Hf", 0.5814, 0.9218, 0.8406], ["Y", 0.101, 0.6179, 0.907], ["O", 0.0884, 0.1408, 0.4742], ["Hf", 0.1272, 0.8366, 0.8355], ["O", 0.0871, 0.1923, 0.6705], ["O", 0.4889, 0.2951, 0.9543], ["O", 0.729, 0.1703, 0.6739], ["Y", 0.5318, 0.487, 0.9404], ["Y", 0.5736, 0.1785, 0.9057], ["O", 0.3122, 0.1845, 0.5086], ["O", 0.035, 0.4457, 0.8844], ["Hf", 0.6035, 0.585, 0.75], ["O", 0.2367, 0.9823, 0.8532], ["O", 0.581, 0.4015, 0.7698], ["O", 0.5441, 0.5951, 0.5208], ["O", 0.9319, 0.6388, 0.7728], ["Hf", 0.268, 0.0301, 0.5435], ["O", 0.9874, 0.463, 0.7151], ["O", 0.6916, 0.85, 0.5272], ["Hf", 0.4119, 0.3659, 0.7383], ["O", 0.124, 0.621, 0.4967], ["Y", 0.868, 0.3551, 0.8969]]}, "structure_after_r2scan": {"lattice_angstrom": [[11.347, 0.0, 0.0], [0.0, 11.347, 0.0], [0.0, 0.0, 30.668]], "sites_fractional": [["Al", 0.0363, 0.9918, 0.4716], ["Ga", 0.2305, 0.2208, 0.4553], ["Al", 0.0127, 0.5398, 0.4674], ["Ga", 0.2461, 0.7161, 0.4632], ["Al", 0.4985, 0.0259, 0.4658], ["Ga", 0.7178, 0.2288, 0.4558], ["Al", 0.4886, 0.5077, 0.4768], ["Ga", 0.7735, 0.8318, 0.4736], ["As", 0.122, 0.3847, 0.4191], ["As", 0.3716, 0.1196, 0.4107], ["As", 0.1334, 0.8648, 0.418], ["As", 0.3833, 0.6144, 0.4175], ["As", 0.6148, 0.3893, 0.4216], ["As", 0.8715, 0.1193, 0.416], ["As", 0.6205, 0.8896, 0.4203], ["As", 0.869, 0.6536, 0.4248], ["Al", 0.9953, 0.2507, 0.3716], ["Ga", 0.2457, 0.9922, 0.3685], ["Al", 0.9984, 0.7517, 0.3719], ["Ga", 0.252, 0.4984, 0.37], ["Al", 0.5016, 0.2566, 0.3708], ["Ga", 0.749, 0.0022, 0.3691], ["Al", 0.5028, 0.7521, 0.3724], ["Ga", 0.7532, 0.5096, 0.3752], ["As", 0.1246, 0.125, 0.3238], ["As", 0.3754, 0.375, 0.3238], ["As", 0.1246, 0.625, 0.3238], ["As", 0.3754, 0.875, 0.3238], ["As", 0.6246, 0.125, 0.3238], ["As", 0.8754, 0.375, 0.3238], ["As", 0.6246, 0.625, 0.3238], ["As", 0.8754, 0.875, 0.3238], ["Al", 0.0, 0.0, 0.2775], ["Ga", 0.25, 0.25, 0.2775], ["Al", 0.0, 0.5, 0.2775], ["Ga", 0.25, 0.75, 0.2775], ["Al", 0.5, 0.0, 0.2775], ["Ga", 0.75, 0.25, 0.2775], ["Al", 0.5, 0.5, 0.2775], ["Ga", 0.75, 0.75, 0.2775], ["As", 0.1246, 0.375, 0.2312], ["As", 0.3754, 0.125, 0.2312], ["As", 0.1246, 0.875, 0.2312], ["As", 0.3754, 0.625, 0.2312], ["As", 0.6246, 0.375, 0.2312], ["As", 0.8754, 0.125, 0.2312], ["As", 0.6246, 0.875, 0.2312], ["As", 0.8754, 0.625, 0.2312], ["Al", 0.0, 0.25, 0.185], ["Ga", 0.25, 0.0, 0.185], ["Al", 0.0, 0.75, 0.185], ["Ga", 0.25, 0.5, 0.185], ["Al", 0.5, 0.25, 0.185], ["Ga", 0.75, 0.0, 0.185], ["Al", 0.5, 0.75, 0.185], ["Ga", 0.75, 0.5, 0.185], ["As", 0.1246, 0.125, 0.1387], ["As", 0.3754, 0.375, 0.1387], ["As", 0.1246, 0.625, 0.1387], ["As", 0.3754, 0.875, 0.1387], ["As", 0.6246, 0.125, 0.1387], ["As", 0.8754, 0.375, 0.1387], ["As", 0.6246, 0.625, 0.1387], ["As", 0.8754, 0.875, 0.1387], ["Al", 0.0041, 0.9954, 0.0906], ["Ga", 0.2497, 0.2492, 0.0893], ["Al", 0.0112, 0.4882, 0.0902], ["Ga", 0.2502, 0.7506, 0.092], ["Al", 0.4989, 0.9997, 0.0936], ["Ga", 0.7533, 0.2472, 0.0931], ["Al", 0.5032, 0.4996, 0.0912], ["Ga", 0.7509, 0.7467, 0.0927], ["As", 0.1291, 0.362, 0.0365], ["As", 0.3834, 0.1218, 0.0436], ["As", 0.1265, 0.8689, 0.0401], ["As", 0.3818, 0.6316, 0.0468], ["As", 0.6345, 0.3747, 0.0438], ["As", 0.8688, 0.1145, 0.0469], ["As", 0.6139, 0.8663, 0.0489], ["As", 0.8821, 0.6182, 0.0468], ["Al", 0.9731, 0.2318, 0.9933], ["Ga", 0.2821, 0.974, 0.9983], ["Al", 0.0245, 0.7091, 0.9973], ["Ga", 0.2577, 0.5193, 0.9976], ["Al", 0.5366, 0.222, 0.9997], ["Ga", 0.7225, 0.9996, 0.004], ["Al", 0.4893, 0.7632, 0.9948], ["Ga", 0.7961, 0.4659, 0.999], ["Y", 0.3598, 0.1574, 0.8234], ["O", 0.1059, 0.3337, 0.5413], ["O", 0.2729, 0.7493, 0.8054], ["O", 0.9217, 0.0451, 0.6297], ["Y", 0.7177, 0.9323, 0.7331], ["Hf", 0.6134, 0.4107, 0.8377], ["Hf", 0.837, 0.7217, 0.8224], ["O", 0.3196, 0.7395, 0.5158], ["O", 0.8051, 0.3106, 0.7393], ["Y", 0.3393, 0.2567, 0.638], ["O", 0.7056, 0.106, 0.5825], ["O", 0.1331, 0.9517, 0.5164], ["O", 0.1971, 0.6211, 0.5952], ["O", 0.5021, 0.9111, 0.6188], ["O", 0.5757, 0.0379, 0.7056], ["O", 0.9354, 0.4422, 0.4984], ["O", 0.3926, 0.7341, 0.6642], ["Hf", 0.5719, 0.7806, 0.6514], ["Y", 0.5767, 0.0881, 0.6332], ["Hf", 0.4093, 0.049, 0.7326], ["O", 0.0073, 0.7203, 0.8509], ["O", 0.1996, 0.6371, 0.7139], ["O", 0.9972, 0.1629, 0.7458], ["O", 0.3966, 0.4091, 0.5066], ["O", 0.7628, 0.5384, 0.9453], ["O", 0.7366, 0.8589, 0.6579], ["O", 0.4764, 0.8091, 0.8705], ["O", 0.069, 0.8515, 0.772], ["O", 0.9167, 0.3121, 0.632], ["Hf", 0.383, 0.6602, 0.848], ["O", 0.5135, 0.5323, 0.869], ["O", 0.4906, 0.9754, 0.7902], ["O", 0.9605, 0.8388, 0.5881], ["O", 0.2132, 0.2481, 0.8597], ["Y", 0.1192, 0.1104, 0.8956], ["O", 0.5067, 0.287, 0.6856], ["O", 0.022, 0.3779, 0.7935], ["O", 0.9018, 0.9306, 0.4917], ["O", 0.1338, 0.615, 0.9776], ["O", 0.4298, 0.9719, 0.5135], ["Hf", 0.9231, 0.8692, 0.6507], ["O", 0.2465, 0.5441, 0.8557], ["O", 0.7309, 0.5869, 0.8021], ["O", 0.9352, 0.6926, 0.6745], ["O", 0.255, 0.1162, 0.7604], ["Y", 0.2982, 0.9005, 0.6496], ["O", 0.3073, 0.9046, 0.7239], ["O", 0.0146, 0.9589, 0.8687], ["O", 0.6334, 0.1166, 0.975], ["O", 0.797, 0.3777, 0.8235], ["Y", 0.2933, 0.5547, 0.6532], ["O", 0.4622, 0.0396, 0.8777], ["O", 0.5785, 0.6823, 0.5996], ["O", 0.1964, 0.3774, 0.6142], ["Hf", 0.7662, 0.7209, 0.9427], ["O", 0.0947, 0.8637, 0.6795], ["O", 0.4816, 0.6495, 0.7938], ["O", 0.2751, 0.3691, 0.782], ["O", 0.6745, 0.3547, 0.8966], ["Y", 0.8734, 0.2023, 0.7994], ["O", 0.2091, 0.1308, 0.5933], ["O", 0.761, 0.745, 0.8805], ["Y", 0.2376, 0.4728, 0.5513], ["O", 0.394, 0.866, 0.9685], ["Y", 0.1194, 0.3209, 0.7305], ["Hf", 0.3465, 0.9156, 0.903], ["Hf", 0.1603, 0.4007, 0.8358], ["Hf", 0.4777, 0.2512, 0.5261], ["O", 0.4556, 0.1865, 0.5853], ["O", 0.6075, 0.3572, 0.546], ["O", 0.5082, 0.2734, 0.8454], ["Hf", 0.9076, 0.1554, 0.6806], ["O", 0.7248, 0.1071, 0.7691], ["O", 0.8861, 0.3467, 0.9721], ["Y", 0.8635, 0.5019, 0.6594], ["Y", 0.363, 0.7255, 0.7415], ["O", 0.2398, 0.7716, 0.8888], ["O", 0.4707, 0.2054, 0.7611], ["O", 0.2691, 0.8889, 0.5819], ["O", 0.589, 0.7537, 0.7197], ["O", 0.9943, 0.1307, 0.9507], ["O", 0.948, 0.7216, 0.9476], ["O", 0.7327, 0.853, 0.8013], ["Y", 0.8451, 0.9885, 0.559], ["Hf", 0.0746, 0.2466, 0.6017], ["O", 0.7229, 0.4675, 0.6101], ["O", 0.8013, 0.2489, 0.5062], ["Y", 0.1375, 0.7683, 0.5542], ["Hf", 0.8672, 0.4697, 0.7656], ["Hf", 0.0489, 0.7126, 0.7242], ["O", 0.9189, 0.1907, 0.8706], ["O", 0.697, 0.0364, 0.872], ["Hf", 0.9786, 0.2735, 0.5009], ["O", 0.3646, 0.0794, 0.6686], ["O", 0.7513, 0.5353, 0.7159], ["Hf", 0.5737, 0.5104, 0.5782], ["O", 0.2823, 0.3773, 0.6934], ["O", 0.5771, 0.1539, 0.4834], ["Y", 0.5044, 0.7952, 0.5407], ["O", 0.4519, 0.5421, 0.7166], ["O", 0.8983, 0.9792, 0.7091], ["O", 0.9521, 0.176, 0.5572], ["O", 0.4168, 0.4674, 0.6033], ["Y", 0.8645, 0.0155, 0.907], ["O", 0.7765, 0.9024, 0.9581], ["O", 0.5895, 0.6897, 0.9614], ["O", 0.3524, 0.5225, 0.9495], ["Y", 0.7736, 0.2825, 0.5773], ["Hf", 0.6462, 0.2255, 0.7284], ["Y", 0.1113, 0.0061, 0.7319], ["O", 0.2454, 0.0241, 0.9414], ["Hf", 0.5864, 0.9271, 0.8401], ["Y", 0.1073, 0.623, 0.9059], ["O", 0.0869, 0.1441, 0.4724], ["Hf", 0.1325, 0.8433, 0.8352], ["O", 0.0889, 0.1953, 0.6705], ["O", 0.4923, 0.2957, 0.9531], ["O", 0.7303, 0.1797, 0.6721], ["Y", 0.5336, 0.4879, 0.9394], ["Y", 0.5799, 0.182, 0.9048], ["O", 0.3119, 0.1876, 0.5085], ["O", 0.0394, 0.4515, 0.8834], ["Hf", 0.6063, 0.5907, 0.7488], ["O", 0.2427, 0.9888, 0.8527], ["O", 0.5822, 0.4078, 0.7689], ["O", 0.5471, 0.5974, 0.5188], ["O", 0.9363, 0.6445, 0.7706], ["Hf", 0.2687, 0.0318, 0.5429], ["O", 0.9866, 0.4598, 0.7132], ["O", 0.6922, 0.8522, 0.5259], ["Hf", 0.4144, 0.3721, 0.7372], ["O", 0.1244, 0.621, 0.4955], ["Y", 0.8705, 0.3652, 0.898]]}, "definitions": "The barrier for holes is the channel's valence edge less the insulator's, and that for electrons is the insulator's conduction edge less the channel's. By our own rule, the glass's valence edge passes over one filled level for every 20 anions, which in oxides usually puts it 0.2 to 0.7 eV under the highest, and with nitrogen can put it further. Its conduction edge passes over up to as many empty levels that are spread over fewer than ten atoms.", "run_times": ["r²SCAN and HSE06 on the channel's crystal in our DFT code (8 atoms): 41 s on 16 vCPUs (AMD EPYC).", "melt, quench and vibrations of the glass with PET-MAD, 6 runs (99 atoms): 831 to 927 s each on 4 vCPUs (Intel Xeon).", "r²SCAN relaxation of the glass in our DFT code, 6 runs (99 atoms): 112 to 301 s each on 16 vCPUs (AMD EPYC, Intel Xeon).", "levels of the glass in our DFT code, once with HSE06 and twice with dielectric-dependent PBE0, 6 runs (99 atoms): 342 to 863 s each on 16 vCPUs (AMD EPYC, Intel Xeon).", "melt and quench of the insulator on the channel with PET-MAD, 10 runs (221 atoms): 509 to 1,743 s each on 16 vCPUs (AMD EPYC, Intel Xeon).", "r²SCAN relaxation of the stack in our DFT code, 10 runs (221 atoms): 185 to 621 s each on 16 vCPUs (AMD EPYC, Intel Xeon)."]}